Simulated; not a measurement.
{"formula": "Ca2YCu4Ge4", "space_group": "Immm", "property": "electric field gradients and quadrupole couplings", "method": {"name": "r²SCAN", "program": "dft", "known_error": "In our tests on 74 crystals, 83 quadrupole couplings of various elements lay typically 10% from the measured ones, and within 25% four times in five, though small ones can be far off."}, "notes": ["The gradients are for atoms at rest. Vzz is the tensor's principal value of largest size. A coupling is the size of eQVzz/h, for the isotope's tabulated quadrupole moment Q (Stone, IAEA, INDC(NDS)-0833, 2021). A site's number counts its element's sites in the structure's order."], "caution": "Some of these results are doubtful; see the notes after them.", "values": {"sites": {"Ca": {"Vzz_1e21_V_per_m2": 0.93, "asymmetry": 0.51, "isotope": "43Ca", "quadrupole_coupling_size_MHz": 0.919, "highest_NQR_line_MHz": 0.192}, "Y": {"Vzz_1e21_V_per_m2": -3.45, "asymmetry": 0.42}, "Cu": {"Vzz_1e21_V_per_m2": -1.81, "asymmetry": 0.75, "Vzz_axis": "at 30° to its shortest bond (to Ge)", "isotope": "63Cu", "quadrupole_coupling_size_MHz": 9.63, "highest_NQR_line_MHz": 5.25}, "Ge1": {"Vzz_1e21_V_per_m2": -7.11, "asymmetry": 0.99, "isotope": "73Ge", "quadrupole_coupling_size_MHz": 33.7, "highest_NQR_line_MHz": 5.14}, "Ge2": {"Vzz_1e21_V_per_m2": 5.12, "asymmetry": 0.09, "isotope": "73Ge", "quadrupole_coupling_size_MHz": 24.2, "highest_NQR_line_MHz": 4.04}}}, "structure": {"cell": {"a": 4.232, "b": 6.669, "c": 13.858}, "sites": [["Ca", "4i", 0, 0, 0.3715], ["Y", "2b", 0, 0.5, 0.5], ["Cu", "8l", 0, 0.1866, 0.1696], ["Ge", "4g", 0, 0.3093, 0], ["Ge", "4j", 0.5, 0, 0.2182]], "relaxed_in": "r²SCAN", "starting_structure": "a calculated one, made by putting other elements into a structure from the Materials Project or the Crystallography Open Database and relaxing it with the learned potential PET-OMat"}, "ground_state": {"method": "r²SCAN", "program": "dft", "energy_above_hull_meV_per_atom": 30, "magnetic_order": "none"}, "notes_on_the_results": {"notes": ["By Löwdin's projections, Cu's d orbitals hold 9.71 electrons, and dxy + dx²−y² − (dxz + dyz)/2 − dz² is 0.00, with z along the axis of Vzz. These counts move charge from anions to cations, so they compare only between sites with like neighbours, and to about 0.03 electron. A positive imbalance makes Vzz more positive, but uneven p orbitals, which aren't counted, often outweigh it.", "At Ca, Y, Ge1 and Ge2, a coarser mesh of k-points may change the gradient by up to a quarter, or by 0.04 × 10²¹ V/m² where it is small.", "Where the asymmetry is near 1, Vzz's sign and axis say little."]}, "run_times": {"this_property": ["r²SCAN single point with electric field gradients (11 atoms, 1,024 k-points): 14 s on 16 vCPUs (AMD EPYC).", "r²SCAN single point with electric field gradients (11 atoms, 480 k-points): 38 s on 4 vCPUs (AMD EPYC).", "r²SCAN single point (11 atoms, 480 k-points): 68 s on 4 vCPUs (AMD EPYC).", "Together these used 11 vCPU-minutes."]}}